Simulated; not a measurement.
{"property": "binding of a point defect to a dislocation", "host": "Si", "host_structure": "diamond-cubic", "dislocation": "Frank partial of interstitial type", "burgers_vector": "1/3⟨111⟩, 3.14 Å long", "line": "⟨110⟩", "fault_plane": "{111}", "form": "5/7 ring, with every atom fourfold (rings as seen along the line)", "defect": "interstitial V", "series": ["Interstitials at the Frank partial of interstitial type in Si, by defect", "Interstitial V at the dislocations of Si, by dislocation", "Interstitial V at the Frank partial of interstitial type in diamond-cubic elements, by host"], "definition": "The defect's energy in the perfect crystal less that at its best place found at the core, each over the same cell without it, so that a positive value means attraction. The defect is defined by the atoms added and removed, and may take any shape. The main value has the Fermi level at the middle of each method's own gap, and on each side the charge that HSE06 makes stable there, among those found. The cores' own bands keep their filling.", "cell": "A periodic cell of 624 atoms, 15.4 Å long along the line, has two straight dislocations of opposite sign, joined by a ribbon of extrinsic stacking fault. Each lies 19 Å from the nearest other, and the cell was strained to cancel its mean stress, except along the line. One dislocation takes the defect.", "method": "Plane-wave PAW DFT in our DFT code, at 0 K, with no vibrations or spin–orbit coupling. Every run has a cutoff of 330 eV (the middle of its fade, and below the program's default for many elements) and Gaussian smearing of 0.01 eV. r²SCAN relaxed the structures, at its own lattice. The values in HSE06 and a dielectric-dependent r²SCAN hybrid (8.5% exact exchange, which is 1/ε∞ in r²SCAN) are single points on those. Each supercell's energy follows our DFT code's search for lower electronic states, magnetic ones included. The reference is a perfect supercell of 576 atoms with the same length along the line. Forces are under 0.02 eV/Å, at the k-point (¼, ¼, ¼). Charged cells have Kumagai and Oba's correction, with r²SCAN's static permittivity (a mean of 11.7), and the two cells are aligned by the potential at the atoms farthest from the cores. A charge counts only where our own test finds its carriers bound to the defect, and not spread through the cell or along a core. A carrier that only a hybrid's own relaxation would trap is missed.", "search": "At the core the learned potential PET-OMat made 96 relaxations, from unlike hollows and other places and from random leaps. At each charge of the main search another learned potential relaxed 76 starts. In 256 more in all, the interstitial had changed places with a near atom. DFT relaxed 29 structures: the lowest of those, and at other charges its own lowest. The perfect crystal was searched likewise, with 3 in DFT.", "known_errors": "This kind of calculation missed its small check against measurements. In Si, r²SCAN binds neutral O 44% and neutral B 90% more strongly than measured, and neutral Au 53% more weakly, though measurements average over sites. A weaker check of sites, mostly against images of nitride alloys, passed with 9 of 10: in eight cases in GaN, AlN and diamond (four from one experiment) r²SCAN puts the solute on the observed side of the core, as its size alone would, and in GaN it picks the dislocation that gathers more Al, but not the one that gathers more Mg. Binding energies in other hosts, and the charge levels, are unchecked. In 15 repeats, a cell with 1.8 times the atoms changed r²SCAN's binding by 0.025 eV (3%) on average, and by up to 0.08 eV (20%) for a charged dopant in GaAs. In 5, a longer line changed it by 0.016 eV (1%) on average. In 29 random cases, two searches from different seeds, one twice as wide and neither with exchanges of atoms, gave main values within 0.05 eV in 25. For a vacancy and an interstitial in SiC they differed by 0.6 and 0.7 eV (19 and 66%). In 6 cases the energy at some charge differed by over 0.1 eV, so the other charges and the levels are less sure. On 67 bindings in 14 semiconductors, r²SCAN in VASP differed by 0.024 eV (2%) on average, and at most by 0.18 eV (43%), for Cu in InP. That leaves out five in which VASP ended in another spin state, and those in which it gave no value. In 58 tests of r²SCAN, PBEsol and RPBE on small cells, these settings gave forces within 0.5% of those at 600 eV with the default cores.", "charge": {"at_the_core": 0, "in_the_perfect_crystal": 1}, "binding_energy_eV": {"r²SCAN": 0.61, "HSE06": 0.49, "dielectric-dependent r²SCAN hybrid": 0.57}, "agreement": "All find attraction. They span 0.12 eV, or 22% of their mean size.", "by_charge": {"+3": {"r²SCAN at the core": "leaves holes in a band", "r²SCAN in the perfect crystal": "not calculated"}, "+2": {"r²SCAN at the core": "10 Si at 2.38–2.74 Å, 3.0 μB", "r²SCAN in the perfect crystal": "10 Si at 2.47–2.76 Å, 3.0 μB", "binding_eV": {"r²SCAN": 0.47, "HSE06": 0.43}}, "+1": {"r²SCAN at the core": "8 Si at 2.42–3.00 Å, 2.0 μB", "r²SCAN in the perfect crystal": "10 Si at 2.47–2.75 Å, 4.0 μB", "binding_eV": {"r²SCAN": 0.47, "HSE06": 0.35}}, "0": {"r²SCAN at the core": "8 Si at 2.44–2.94 Å, 3.0 μB", "r²SCAN in the perfect crystal": "10 Si at 2.48–2.73 Å, 5.0 μB", "binding_eV": {"r²SCAN": 0.79, "HSE06": 0.91}}, "−1": {"r²SCAN at the core": "6 Si at 2.50–2.65 Å, 2.0 μB, but not stable while the clean core is neutral, so the core itself may hold these carriers", "r²SCAN in the perfect crystal": "not calculated"}, "−3": {"r²SCAN at the core": "leaves electrons in a band", "r²SCAN in the perfect crystal": "not calculated"}}, "charge_levels": {"about": "Transitions between the charges that count, in eV above the perfect crystal's valence edge, so with no shallow, hydrogen-like ones. HSE06 has only the charges that r²SCAN makes stable in or near its gap, at the core or in the crystal. The core's are given only within the window in which the clean core stays neutral, as judged by the clean array's bands and by opening a bond to trap two carriers.", "r²SCAN": {"crystal's_gap": 0.77, "in_the_perfect_crystal": {"+2/+1": 0.21, "+1/0": 0.57}, "window": [0.16, 0.42], "at_the_core": {"+2/+1": 0.21, "+1/0": 0.25}, "binding_eV_with_the_Fermi_level_at_the_window's_ends": [0.47, 0.64]}, "HSE06": {"crystal's_gap": 1.15, "in_the_perfect_crystal": {"+2/+1": 0.44, "+1/0": 1.0}, "window": [0.19, 0.8], "at_the_core": {"+2/0": 0.48}, "binding_eV_with_the_Fermi_level_at_the_window's_ends": [0.43, 0.72]}}, "by_place": {"about": "r²SCAN's binding at each unlike place that it relaxed, with the charge +1 there and in the perfect crystal. It leaves out 1 where the defect didn't hold that charge or the other dislocation changed, which may be lower.", "columns": ["x from the core's middle (Å)", "y", "the clean site's volume (% over the crystal's)", "nearest atoms", "binding (eV)"], "rows": [[-1.4, -1.1, 1.2, "8 Si at 2.42–3.00 Å, with 2 μB, for 4 in the crystal", 0.47], [-1.2, -1.1, 1.2, "7 Si at 2.33–2.87 Å, with 2 μB, for 4 in the crystal", 0.36], [-1.9, 1.1, 5.1, "8 Si at 2.46–2.95 Å, with 2 μB, for 4 in the crystal", 0.35], [-1.8, 1.2, 5.1, "8 Si at 2.47–2.92 Å", 0.34], [-4.1, 0.6, 5.3, "9 Si at 2.44–2.81 Å", 0.32], [-0.8, -2.2, 3.3, "8 Si at 2.34–2.85 Å, with 2 μB, for 4 in the crystal", 0.29], [-1.0, -2.2, 4.2, "7 Si at 2.32–2.79 Å, with 2 μB, for 4 in the crystal", 0.29], [-1.8, 4.5, 1.9, "9 Si at 2.41–2.89 Å", 0.23]]}, "structures_in_r²SCAN": {"about": "Of the main states. Atoms are given in Å from the guest, with z along the line, and at the core y normal to {111}. The crystal's nearest neighbours are 2.36 Å apart. An interstitial's clean site is the six nearest atoms of the clean cell. A Löwdin charge depends on its basis, and suits only a comparison of the two places.", "clean_core": {"period_ang": 3.85, "in_7.70_ang_of_line": {"rings_of_3_4_5_or_7_atoms": {"5": 4, "7": 6}, "atoms_without_their_four_usual_neighbours": {}}, "shortest_and_longest_bonds_ang": {"Si–Si": [2.26, 2.54]}, "least_and_greatest_bond_angle_deg": [86, 133]}, "at_the_core": {"ang_from_the_core's_middle": 1.8, "side": "away from the extra half-plane (stretched)", "clean_site's_Voronoi_volume_percent_over_the_crystal's": 1.2, "electron's_potential_energy_at_the_clean_site_over_the_far_atoms'_eV": -0.12, "nearest_atoms": "8 Si at 2.44–2.94 Å", "host_atoms_that_moved_over_0.3_bonds": 2, "Lowdin_charge_e": 0.64, "moment_added_to_the_cell_muB": 3.0, "guest's_Hirshfeld_moment_muB": 2.24, "atoms": ["V 0.00 0.00 0.00", "Si -0.44 -0.21 2.39", "Si -1.82 1.26 -1.18", "Si -0.21 -2.55 0.28", "Si 1.57 0.49 -2.08", "Si -1.80 1.39 1.37", "Si 1.71 0.62 1.94", "Si 1.95 1.84 -0.06", "Si -0.53 -0.23 -2.89", "Si 3.29 -1.10 -1.95", "Si 3.34 -1.07 1.97", "Si -2.53 -3.17 0.27", "Si 0.68 -3.74 -1.59", "Si -3.89 0.16 -1.59"]}, "in_the_perfect_crystal": {"nearest_atoms": "10 Si at 2.47–2.75 Å", "host_atoms_that_moved_over_0.3_bonds": 0, "Lowdin_charge_e": 0.61, "moment_added_to_the_cell_muB": 4.0, "guest's_Hirshfeld_moment_muB": 2.41, "charge_correction_eV": 0.07, "atoms": ["V 0.00 0.00 0.00", "Si -1.17 0.83 2.02", "Si -1.17 0.83 -2.02", "Si 0.00 -2.47 0.00", "Si 2.33 0.82 0.00", "Si 1.12 1.58 1.94", "Si -1.12 -1.58 -1.94", "Si -1.12 -1.58 1.94", "Si 1.12 1.58 -1.94", "Si 2.25 -1.59 0.00", "Si -2.25 1.59 0.00"]}}, "run_times": ["r²SCAN relaxation of the host alone in the dipole's cell, with a search for lower electronic states, in our DFT code (624 atoms): 403 s on 32 vCPUs (AMD EPYC).", "a search of a defect's sites and shapes, with the learned potential PET-OMat, 2 runs (576 to 624 atoms): 184 to 254 s each on 16 vCPUs (AMD EPYC).", "r²SCAN relaxation of the defect in the dipole's cell, with a search for lower electronic states, in our DFT code, 29 runs (625 atoms): 52 to 101 s each on one H100.", "relaxations with a learned potential, and not DFT, 18 runs (577 to 625 atoms): 2 to 27 s each on one shared H100.", "r²SCAN relaxation of the host after the guest has left, in the dipole's cell, with a search for lower electronic states, in our DFT code, 6 runs (624 atoms): 29 to 145 s each on one H100.", "HSE06 single point of the defect in the dipole's cell, with a search for lower electronic states, in our DFT code, 5 runs (625 atoms): 113 to 199 s each on one H100.", "HSE06 single point of the host alone in the dipole's cell, with a search for lower electronic states, in our DFT code (624 atoms): 51 s on one H200.", "r²SCAN relaxation of carriers that the clean core traps, in the dipole's cell, with a search for lower electronic states, in our DFT code, 2 runs (624 atoms): 420 to 443 s each on 32 vCPUs (AMD EPYC).", "dielectric-dependent r²SCAN hybrid single point of the defect in the dipole's cell, with a search for lower electronic states, in our DFT code (625 atoms): 212 s on one H100.", "dielectric-dependent r²SCAN hybrid single point of the host alone in the dipole's cell, with a search for lower electronic states, in our DFT code (624 atoms): 70 s on one H100.", "r²SCAN relaxation of the host alone in the perfect supercell, with a search for lower electronic states, in our DFT code (576 atoms): 321 s on 32 vCPUs (AMD EPYC).", "r²SCAN relaxation of the defect in the perfect supercell, with a search for lower electronic states, in our DFT code, 3 runs (577 atoms): 47 to 80 s each on one H100.", "HSE06 single point of the defect in the perfect supercell, with a search for lower electronic states, in our DFT code, 3 runs (577 atoms): 63 to 423 s each on one H100.", "HSE06 single point of the host alone in the perfect supercell, with a search for lower electronic states, in our DFT code (576 atoms): 47 s on one H100.", "dielectric-dependent r²SCAN hybrid single point of the defect in the perfect supercell, with a search for lower electronic states, in our DFT code (577 atoms): 531 s on one H100.", "dielectric-dependent r²SCAN hybrid single point of the host alone in the perfect supercell, with a search for lower electronic states, in our DFT code (576 atoms): 56 s on one H200."]}